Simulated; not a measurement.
{"formula": "Pd5Cu2Bi", "space_group": "I4/mmm", "property": "relaxed structure and formation energy", "method": {"name": "r²SCAN", "program": "dft", "known_error": "On alloys and other crystals with few anions or none in our tests, it missed measured formation enthalpies by 0.05 eV per atom and volumes by 1.5% on average. Its competing phases and elements may have used any of our builds. Put on one zero, their energies agreed within 0.13 meV per atom in nine of ten, but about one magnetic run in fifty ended in another state."}, "notes": ["A learned potential took the relaxation's first steps, and DFT finished it. No distortion of lower symmetry was looked for, except any that an order of spins or orbitals brings, so the crystal may be unstable against one.", "The values with spin–orbit coupling rest on a further run, with no atom moved. All the others leave it out. In our tests on four compounds of Pb, formation energies lay 0.12 eV per atom below measured enthalpies on average without the coupling, and 0.03 below with it.", "The hull is built from a list of measured and predicted phases of these elements, in the same method. Most of those were relaxed by a learned potential and then loosely by DFT, which in a few left the potential's cell as it was.", "In our tests the cohesive energies of 22 transition metals missed by 0.4 eV per atom on average, and a compound carries its elements' errors in proportion.", "Without spin–orbit coupling, which lowers free atoms of Tl, Pb, Bi and Po, the cohesive energy is too high.", "The states at the Fermi level are averaged over about 0.1 eV.", "A label such as Pd1 counts that element's sites, in the structure's order.", "The formation energy is relative to fcc Pd (ferromagnetic in r²SCAN, unlike the real metal; the moments lower that metal by about 10 meV per Pd atom), fcc Cu and rhombohedral Bi.", "Our list of phases has no other structure of this formula, so none was compared."], "structure": {"cell": {"a": 4.104, "c": 14.396}, "sites": [["Pd", "2a", 0, 0, 0], ["Pd", "8g", 0, 0.5, 0.1399], ["Cu", "4e", 0, 0, 0.2486], ["Bi", "2b", 0, 0, 0.5]], "relaxed_in": "r²SCAN", "before_relaxation": {"source": "a guess, made by putting other elements into another crystal's structure, and relaxing or resizing it with learned potentials", "space_group": "I4/mmm", "cell": {"a": 4.104, "c": 14.475}, "sites": [["Pd", "2a", 0, 0, 0], ["Pd", "8g", 0, 0.5, 0.1399], ["Cu", "4e", 0, 0, 0.2482], ["Bi", "2b", 0, 0, 0.5]]}}, "values": {"formation_energy_eV_per_atom": -0.189, "energy_above_hull_meV_per_atom": 0, "cohesive_energy_eV_per_atom": 4.01, "band_gap_eV": 0.0, "states_at_fermi_level_per_eV_per_atom": 0.55, "unenhanced_sommerfeld_coefficient_mJ_per_K2_per_mol_of_atoms": 1.3, "density_g_per_cm3": 11.89, "volume_Å3_per_atom": 15.16, "magnetic_order": "none", "formation_energy_with_spin_orbit_eV_per_atom": -0.161, "band_gap_with_spin_orbit_eV": 0.0, "states_at_fermi_level_with_spin_orbit_per_eV_per_atom": 0.55, "dimensions_of_bonding": 3, "is_polar": false, "nearest_neighbours_Å": {"Pd–Cu": 2.58, "Pd–Bi": 2.88, "Pd–Pd": 2.88}, "neighbours": {"Pd1": "8 Pd at 2.88 Å and 4 Bi at 2.90 Å [cuboctahedron]", "Pd2": "4 Cu (2 at 2.58 and 2 at 2.60 Å), 6 Pd (2 at 2.88 and 4 at 2.90 Å) and 2 Bi at 2.88 Å", "Cu": "8 Pd (4 at 2.58 and 4 at 2.60 Å) and 4 Cu at 2.90 Å [distorted cuboctahedron]", "Bi": "12 Pd (8 at 2.88 and 4 at 2.90 Å) [cuboctahedron]"}, "shortest_distances_of_other_pairs_Å": {"Cu–Bi": 3.62}, "lowest_mixture_of_other_formulas": [{"formula": "Pd3Bi", "space_group": "Pmma", "share_of_atoms": 0.5, "formation_energy_eV_per_atom": -0.239, "structure_is_from": "the Materials Project"}, {"formula": "PdCu", "space_group": "Pm-3m", "share_of_atoms": 0.5, "formation_energy_eV_per_atom": -0.124, "structure_is_from": "the Materials Project"}], "energy_above_that_mixture_meV_per_atom": -7}, "notes_on_the_results": {"notes": ["The relaxed crystal is itself among the listed phases, one built by analogy with a form of Pd₅Au₂Bi.", "No lower state came from starting with parallel spins."]}, "run_times": {"relaxation_and_ground_state": ["The learned potential PET-MAD, first guess at the structure, which DFT may not use (8 atoms): 12 s on 4 vCPUs (AMD EPYC).", "r²SCAN single point, 5 runs (8 atoms): from 8 s (64 k-points, spin-polarised) to 17 s (800 k-points) on 4 vCPUs (AMD EPYC), summing to 55 s.", "r²SCAN relaxation (8 atoms, 400 k-points, 6 steps): 21 s on 4 vCPUs (AMD EPYC).", "r²SCAN single point with band energies (8 atoms, 400 k-points, bands at 172 k-points): 21 s on 4 vCPUs (AMD EPYC).", "r²SCAN single point with density of states (8 atoms, 147 k-points, 1,176-point k-mesh for the density of states): 15 s on 4 vCPUs (AMD EPYC).", "r²SCAN+SOC single point with density of states (8 atoms, 147 k-points, 1,176-point k-mesh for the density of states): 18 s on 16 vCPUs (AMD EPYC).", "Together these used 13 vCPU-minutes."]}}